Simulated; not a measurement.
{"formula": "Rb2Hg2Te2S", "space_group": "C2/m", "property": "band gap", "method": {"name": "HSE06, without phonons or spin–orbit coupling, but for the values that name the coupling", "program": "our DFT code", "known_error": "In our tests on 150 semiconductors to which it gave 1 to 4 eV, HSE06 missed the measured gap by 0.3 eV on average, and was up to about 1 eV too narrow in ionic ones."}, "notes": ["The change that spin–orbit coupling makes to the gap is from HSE06 made self-consistent with it.", "In our tests on 16 gaps under 4 eV, HSE06 with the coupling was 0.2 eV narrower than measured on average, and it can be 1 eV narrower in an ionic crystal.", "Coordinates of k are in the reciprocal axes of the conventional cell."], "structure": {"cell": {"a": 14.62, "b": 4.614, "c": 8.558, "beta": 122.78}, "sites": [["Rb", "4i", 0.4491, 0, 0.6984], ["Hg", "4i", 0.1963, 0, 0.1013], ["Te", "4i", 0.1787, 0, 0.7218], ["S", "2a", 0, 0, 0]], "relaxed_in": "r²SCAN+rVV10", "starting_structure": "a calculated one from the Alexandria database"}, "values": {"band_gap_eV": 1.26, "gap_type": "indirect", "valence_top_at": "Γ", "conduction_bottom_at": "zone-boundary point k = (1, 0, 0)", "least_direct_gap_eV": 1.55, "least_direct_gap_at": "Γ", "band_gap_with_spin_orbit_eV": 1.1, "least_direct_gap_with_spin_orbit_eV": 1.38}, "ground_state": {"method": "r²SCAN+rVV10", "program": "our DFT code", "energy_above_hull_meV_per_atom": 26, "band_gap_eV": 0.78, "band_gap_with_spin_orbit_eV": 0.69, "magnetic_order": "none"}, "repeats": [{"of": "relaxation and ground state", "report": ["VASP relaxed Rb₂Hg₂Te₂S again in r²SCAN+rVV10, from our DFT code's structure but with its own starting spins, with VASP's own PAW files and energies of the elements. Our DFT code's values are in brackets.", "It has space group C2/m, with a = 14.655 Å (14.620 Å), b = 4.621 Å (4.614 Å), c = 8.575 Å (8.558 Å), β = 122.93° (122.78°), and no atom shifted by more than 0.005 Å within the cell.", "Formation energy: −0.721 eV per atom (−0.721).", "Volume: 34.81 Å³ per atom (34.67).", "Gap in HSE06: 1.25 eV (1.26).", "Gap in r²SCAN+rVV10: 0.77 eV (0.78).", "For the gap, VASP ran HSE06 on a coarse k-mesh. Its gap is corrected by the change in our DFT code's from that mesh to the ground state's, which is −0.02 eV."], "run_times": {"this_calculation": ["The learned potential PET-OMat, finite-difference Hessian to precondition DFT's relaxation (7 atoms): 8 s on 4 vCPUs (AMD EPYC).", "Our DFT code, HSE06 single point with band energies (7 atoms, 16 k-points, bands at 2 k-points): 10 s on 16 vCPUs (Intel Xeon)."]}}], "run_times": {"this_property": ["Our DFT code, HSE06 single point with band energies (7 atoms, 72 k-points, bands at 4 k-points): 30 s on 16 vCPUs (Intel Xeon).", "Our DFT code, HSE06 single point (7 atoms, 24 k-points): 9 s on 16 vCPUs (Intel Xeon).", "Our DFT code, HSE06+SOC single point (7 atoms, 24 k-points): 68 s on 16 vCPUs (Intel Xeon).", "Together these used 29 vCPU-minutes."]}}